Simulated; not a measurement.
{"formula": "Sr2LaInSe4", "space_group": "P2/m", "property": "Bader charges", "method": {"name": "r²SCAN+rVV10, with Bader's analysis of the density", "program": "our DFT code", "known_error": "In our tests on over 100 crystals, our DFT code's and VASP's mean charges of an element differed by 0.01 e in the median, and by about 0.3 e at most, in perchlorates, where our DFT code's match a calculation with all the electrons."}, "notes": ["Sites are numbered by element in the order of the structure's list, and are given only where an element's atoms differ by 0.05 e or more.", "A Bader charge is not an oxidation state: in a salt it's usually smaller, and in an alloy it also counts how the atoms share the space.", "Our own script averages the atoms' charges, and gives any maximum of the density on a bond between two like atoms of a non-metal or metalloid to those atoms."], "caution": "The crystal's structure or ground state is in some doubt; see the notes after the results.", "values": {"mean_charges_e": {"Sr": 1.5, "La": 1.84, "In": 0.57, "Se": -1.35}, "charges_of_unlike_sites_e": {"Sr1": 1.47, "Sr2": 1.54}, "mean_basin_volumes_Å3": {"Sr": 19.8, "La": 22.9, "In": 27.7, "Se": 38.4}}, "structure": {"cell": {"a": 7.468, "b": 4.416, "c": 7.806, "beta": 108.85}, "sites": [["Sr", "1a", 0, 0, 0], ["Sr", "1f", 0, 0.5, 0.5], ["La", "1e", 0.5, 0.5, 0], ["In", "1g", 0.5, 0, 0.5], ["Se", "2m", 0.2561, 0, 0.7621], ["Se", "2n", 0.2491, 0.5, 0.232]], "relaxed_in": "r²SCAN+rVV10", "starting_structure": "a calculated one from the Alexandria database"}, "ground_state": {"method": "r²SCAN+rVV10", "program": "our DFT code", "energy_above_hull_meV_per_atom": 109, "magnetic_order": "none"}, "notes_on_the_results": {"notes": ["The remaining notes are on the crystal's structure and ground state.", "In r²SCAN+rVV10, a gap as narrow as this crystal's is often half the real one, or less."]}, "run_times": {"this_property": ["Our DFT code, r²SCAN+rVV10 single point with Bader charges (8 atoms, 168 k-points): 33 s on 4 vCPUs (AMD EPYC)."]}}